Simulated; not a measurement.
{"material": "VRh₃ on ZnO(10-10)", "family": "contacts to zinc oxide and gallium oxide", "design": {"semiconductor": "ZnO", "face": "(10-10)", "contact": "VRh3"}, "name": "VRh₃ on ZnO(10-10)", "semiconductor": "ZnO", "semiconductor_face": "(10-10)", "contact": "VRh3", "contact_structure": "relaxed from COD 1523066", "contact_space_group": "Pm-3m", "spin": "none, so any magnetic order is left out", "terminating_element": null, "segregated_element": null, "method": "Periodic cells of alternating semiconductor and contact, each with two interfaces and its own orientation of the contact, which takes the strain. The learned potential PET-MAD chose each cell's endings and arrangement. Our DFT code then relaxed all but the semiconductor's middle in r²SCAN (PAW, 480 eV). A barrier joins r²SCAN's Fermi level to the bulk's HSE06 band edges through the electrostatic potential in that middle, with spin–orbit coupling in the valence edge. It and the interface energy are means of the cell's two interfaces. The interface energy is against the bulk semiconductor and the strained contact, whose strain energy is the learned potential's, at the chemical potentials given, which are in the middle of any range that is left free, and against the pure element for any added atoms. That with no reservoir has each cell at the potentials that favour it least, of those that the two crystals allow. A relaxation has settled once its forces are under 0.12 eV/Å and the next step promises under 0.03 eV, or once they are under 0.35 eV/Å and two steps have gained under 0.03 eV.", "check_against_measurements": {"summary": "This method failed its comparison with measurements on such contacts. Against published electron barriers of 28 contacts on ZnO and β-Ga₂O₃, it was 0.57 eV off (root mean square), and 0.28 eV too low on average. The difference between two contacts was 0.75 eV off, which is worse than the 0.25 eV of predicting none, as it makes barriers vary with the metal far more than measured ones do. Compounds and interface energies are unchecked. That comparison came before the search was made to favour stoichiometric faces, and a rerun of most of its cases was still worse than predicting none. The calculated gaps of ZnO and β-Ga₂O₃ are only 2.50 and 4.19 eV, against a measured 3.35 (as quoted in Allen's thesis, University of Canterbury, 2008) and 4.88 (as quoted by Mock et al., Physical Review B 96, 245205, 2017), so hole barriers are probably too low. So these values are this method's, and aren't known to be a real contact's.", "properties": {}}, "notes": ["with one cell, the barrier is that of the arrangement found, and another search could give a different one", "every interface is clean and at 0 K; the search lets the outer 3 to 4 Å of each crystal mix, which for a reactive metal can take up most or all of the contact, as that may be only 11 Å thick", "the search is short and can miss the lowest arrangement, and the barriers have no image lowering or band bending", "the k-mesh is shifted to leave out the zone's centre, so states at a band's very edge aren't sampled; a negative barrier means that the Fermi level lies in the band, and its size is rough", "VASP supplied the band edges' small steps from the k-mesh to the true extrema, and the spin–orbit shift", "in choosing the cells, any more or less O than a stoichiometric face has was priced at whichever end of the semiconductor's range of chemical potentials favours it least"], "caution": "Some of these results are doubtful; see the notes after them.", "electron_barrier_eV": -0.04, "hole_barrier_eV": 2.54, "hse06_band_gap_eV": 2.5, "interface_energy_J_per_m2": 1.57, "interface_energy_with_no_reservoir_J_per_m2": 1.87, "values_are": "means over the cells", "cells_without_a_result": 0, "barrier_standard_error_eV": 0.27, "barrier_standard_error_is": "from the 0.27 eV by which such a contact's cells usually scatter", "chemical_potentials_against_the_elements_eV": {"Zn": -1.64, "O": -1.64, "V": -0.83, "Rh": -0.28}, "cells": [{"contact_face": "(111)", "contact_strains_percent": [5.1, -2.1], "area_angstrom2": 50.8, "formula": "O54Rh41V16Zn54", "electron_barrier_eV": -0.04, "hole_barrier_eV": 2.54, "interface_energy_J_per_m2": 1.57, "k_mesh": [6, 4, 1], "largest_force_eV_per_angstrom": 0.053, "relaxation_settled": true, "thickest_mixed_layer_angstrom": 0.0, "contact_atoms": 57, "contact_atoms_over_3.6_angstrom_from_the_semiconductors": 40, "structure_from_the_learned_potential": {"lattice_angstrom": [[0.0, 5.226, 0.0], [-9.716, 0.0, 0.0], [0.697, -2.057, 41.494]], "species": ["V", "V", "Rh", "Rh", "Rh", "Rh", "Rh", "Rh", "Rh", "Rh", "Rh", "Rh", "Rh", "V", "V", "V", "O", "Zn", "Zn", "Zn", "O", "O", "Zn", "O", "O", "O", "Zn", "Zn", "O", "O", "Zn", "Zn", "Zn", "O", "O", "O", "Zn", "Zn", "O", "Zn", "O", "O", "O", "Zn", "Zn", "Zn", "Zn", "O", "Zn", "O", "Zn", "O", "Zn", "O", "Zn", "O", "Zn", "O", "Zn", "O", "Zn", "O", "Zn", "O", "Zn", "O", "Zn", "O", "Zn", "O", "Zn", "O", "Zn", "O", "Zn", "O", "Zn", "O", "Zn", "O", "Zn", "O", "Zn", "O", "Zn", "O", "Zn", "O", "Zn", "O", "Zn", "O", "Zn", "O", "Zn", "Zn", "Zn", "O", "O", "O", "Zn", "Zn", "O", "O", "Zn", "O", "O", "O", "Zn", "Zn", "Zn", "O", "Zn", "O", "Zn", "O", "O", "Zn", "O", "Zn", "O", "Zn", "O", "Zn", "V", "V", "V", "Rh", "Rh", "Rh", "Rh", "Rh", "Rh", "Rh", "Rh", "Rh", "Rh", "Rh", "V", "Rh", "V", "V", "V", "Rh", "Rh", "Rh", "Rh", "Rh", "Rh", "V", "V", "Rh", "Rh", "Rh", "Rh", "Rh", "Rh", "V", "V", "Rh", "Rh", "Rh", "Rh", "Rh", "Rh"], "cartesian_positions_angstrom": [[-8.769, 4.44, -16.458], [-3.962, 1.986, -16.335], [-6.349, 3.431, -16.468], [-1.313, 3.446, -16.292], [-8.692, 1.898, -16.351], [-3.784, 4.667, -16.201], [-6.133, 0.806, -16.175], [-1.552, 0.887, -15.862], [-8.348, 5.084, -14.365], [-2.972, 2.86, -14.255], [-5.397, 4.297, -14.228], [-7.073, 2.313, -14.126], [-0.07, 2.622, -14.093], [-1.02, 4.876, -13.874], [-3.388, 0.544, -13.606], [-6.216, 0.648, -12.864], [-1.91, 0.252, -12.33], [-4.69, 2.973, -12.258], [-8.259, 3.264, -12.16], [-1.536, 2.443, -12.151], [-4.616, 0.944, -11.982], [-7.487, 5.263, -11.854], [-1.655, 5.083, -10.331], [-1.64, 3.101, -10.334], [-4.845, 3.298, -10.318], [-8.14, 3.183, -10.207], [-4.832, 5.249, -10.173], [-8.055, 5.18, -9.99], [-0.066, 0.538, -9.386], [-3.173, 0.589, -9.338], [-6.456, 2.625, -9.357], [-3.269, 2.562, -9.346], [-0.037, 2.52, -9.32], [-6.411, 0.655, -9.233], [-3.243, 3.217, -7.507], [-0.016, 3.203, -7.492], [-0.024, 5.18, -7.445], [-3.224, 5.196, -7.441], [-6.473, 3.235, -7.485], [-6.456, 5.208, -7.364], [-8.12, 0.614, -6.551], [-1.617, 0.614, -6.535], [-4.824, 0.625, -6.519], [-8.098, 2.599, -6.542], [-4.856, 2.603, -6.53], [-1.634, 2.591, -6.528], [-4.854, -0.001, -4.637], [-4.858, 3.247, -4.682], [-1.62, -0.0, -4.646], [-1.62, 3.246, -4.685], [-8.101, 0.001, -4.652], [-8.097, 3.246, -4.691], [-6.478, 2.62, -3.74], [-6.478, 0.64, -3.74], [-3.239, 2.62, -3.74], [-3.239, 0.64, -3.74], [0.0, 2.62, -3.74], [0.0, 0.64, -3.74], [-3.239, 0.008, -1.87], [-3.239, 3.253, -1.87], [0.0, 0.008, -1.87], [0.0, 3.253, -1.87], [-6.478, 0.008, -1.87], [-6.478, 3.253, -1.87], [-4.858, 2.62, -0.935], [-4.858, 0.64, -0.935], [-1.619, 2.62, -0.935], [-1.619, 0.64, -0.935], [-8.097, 2.62, -0.935], [-8.097, 0.64, -0.935], [-1.619, 0.008, 0.935], [-1.619, 3.253, 0.935], [-8.097, 0.008, 0.935], [-8.097, 3.253, 0.935], [-4.858, 0.008, 0.935], [-4.858, 3.253, 0.935], [-3.239, 2.62, 1.87], [-3.239, 0.64, 1.87], [0.0, 2.62, 1.87], [0.0, 0.64, 1.87], [-6.478, 2.62, 1.87], [-6.478, 0.64, 1.87], [0.0, 0.008, 3.74], [0.0, 3.253, 3.74], [-6.478, 0.008, 3.74], [-6.478, 3.253, 3.74], [-3.239, 0.008, 3.74], [-3.239, 3.253, 3.74], [-1.612, 2.608, 4.637], [-1.618, 0.629, 4.694], [-8.103, 2.617, 4.646], [-8.098, 0.638, 4.688], [-4.86, 2.614, 4.646], [-4.859, 0.634, 4.683], [-4.867, 5.216, 6.532], [-8.121, 5.232, 6.544], [-1.594, 5.212, 6.552], [-1.561, 3.236, 6.511], [-8.136, 3.254, 6.522], [-4.858, 3.231, 6.541], [-3.185, 2.566, 7.333], [-6.524, 2.61, 7.382], [-3.239, 0.595, 7.48], [-6.488, 0.636, 7.479], [-9.707, 2.603, 7.503], [-9.714, 0.616, 7.559], [-3.085, 3.201, 9.211], [-6.578, 3.293, 9.266], [-3.27, 5.168, 9.339], [-6.49, 0.038, 9.348], [-9.692, 5.191, 9.413], [0.007, 3.213, 9.402], [-4.847, 2.62, 9.742], [-4.869, 0.701, 10.242], [-1.601, 2.484, 10.261], [-1.651, 0.467, 10.332], [-8.079, 0.697, 10.364], [-8.097, 2.684, 10.366], [-4.566, 3.147, 11.584], [-1.866, 0.093, 12.208], [-8.158, 3.448, 12.211], [-7.766, 0.299, 12.208], [-1.179, 2.412, 12.219], [-4.858, 1.204, 12.219], [-4.582, 3.923, 13.109], [-1.11, 2.082, 13.875], [-8.267, 3.624, 13.94], [-3.329, 0.637, 14.152], [-6.161, 5.194, 14.212], [-8.497, 1.136, 14.496], [-0.839, 4.641, 14.544], [-5.882, 2.496, 14.544], [-3.162, 3.238, 14.723], [-9.469, 2.705, 16.42], [-7.077, 4.008, 16.485], [-2.216, 1.414, 16.481], [-4.54, -0.065, 16.515], [-7.0, 1.4, 16.685], [-9.35, 0.038, 16.631], [-2.014, 4.084, 16.826], [-4.604, 2.545, 16.653], [-3.066, 0.085, 18.679], [-7.89, 2.695, 18.646], [-5.449, 3.876, 18.69], [-0.618, 1.238, 18.633], [-2.937, 2.64, 18.787], [-7.801, 0.048, 18.786], [-5.326, 1.248, 18.736], [-0.413, 3.833, 18.848], [-1.452, 2.566, 20.903], [-6.227, -0.102, 20.878], [-3.791, 1.331, 20.926], [-8.567, 4.044, 20.986], [-1.416, -0.029, 20.905], [-6.284, 2.53, 20.848], [-3.889, 3.939, 20.882], [-8.855, 1.437, 20.848], [-9.599, 0.113, 23.054], [-4.62, 2.671, 23.085], [-2.314, 3.944, 23.115], [-7.262, 1.14, 22.919], [-9.6, 2.786, 23.079], [-4.705, 0.023, 23.028], [-2.218, 1.328, 23.089], [-6.957, 3.757, 23.095]]}, "structure_relaxed_in_r2scan": {"lattice_angstrom": [[0.0, 5.226, 0.0], [-9.716, 0.0, 0.0], [0.711, -2.068, 41.507]], "species": ["V", "V", "Rh", "Rh", "Rh", "Rh", "Rh", "Rh", "Rh", "Rh", "Rh", "Rh", "Rh", "V", "V", "V", "O", "Zn", "Zn", "Zn", "O", "O", "Zn", "O", "O", "O", "Zn", "Zn", "O", "O", "Zn", "Zn", "Zn", "O", "O", "O", "Zn", "Zn", "O", "Zn", "O", "O", "O", "Zn", "Zn", "Zn", "Zn", "O", "Zn", "O", "Zn", "O", "Zn", "O", "Zn", "O", "Zn", "O", "Zn", "O", "Zn", "O", "Zn", "O", "Zn", "O", "Zn", "O", "Zn", "O", "Zn", "O", "Zn", "O", "Zn", "O", "Zn", "O", "Zn", "O", "Zn", "O", "Zn", "O", "Zn", "O", "Zn", "O", "Zn", "O", "Zn", "O", "Zn", "O", "Zn", "Zn", "Zn", "O", "O", "O", "Zn", "Zn", "O", "O", "Zn", "O", "O", "O", "Zn", "Zn", "Zn", "O", "Zn", "O", "Zn", "O", "O", "Zn", "O", "Zn", "O", "Zn", "O", "Zn", "V", "V", "V", "Rh", "Rh", "Rh", "Rh", "Rh", "Rh", "Rh", "Rh", "Rh", "Rh", "Rh", "V", "Rh", "V", "V", "V", "Rh", "Rh", "Rh", "Rh", "Rh", "Rh", "V", "V", "Rh", "Rh", "Rh", "Rh", "Rh", "Rh", "V", "V", "Rh", "Rh", "Rh", "Rh", "Rh", "Rh"], "cartesian_positions_angstrom": [[-8.773, 4.518, -16.461], [-3.97, 1.999, -16.343], [-6.301, 3.451, -16.489], [-1.303, 3.499, -16.316], [-8.636, 2.034, -16.316], [-3.783, 4.671, -16.223], [-6.142, 0.827, -16.159], [-1.553, 0.937, -15.895], [-8.349, 5.086, -14.384], [-2.95, 2.886, -14.28], [-5.385, 4.295, -14.235], [-7.043, 2.305, -14.104], [-0.094, 2.688, -14.101], [-1.042, 4.909, -13.886], [-3.389, 0.593, -13.618], [-6.23, 0.626, -12.859], [-1.904, 0.274, -12.334], [-4.68, 2.953, -12.283], [-8.283, 3.213, -12.153], [-1.523, 2.495, -12.154], [-4.627, 0.916, -11.985], [-7.525, 5.241, -11.879], [-1.657, 5.097, -10.368], [-1.648, 3.118, -10.316], [-4.843, 3.294, -10.325], [-8.142, 3.18, -10.19], [-4.821, 5.247, -10.19], [-8.064, 5.185, -10.021], [-0.072, 0.543, -9.384], [-3.168, 0.594, -9.333], [-6.451, 2.624, -9.371], [-3.274, 2.568, -9.351], [-0.045, 2.526, -9.323], [-6.411, 0.652, -9.243], [-3.244, 3.219, -7.493], [-0.019, 3.206, -7.478], [-0.028, 5.182, -7.466], [-3.223, 5.197, -7.457], [-6.472, 3.236, -7.48], [-6.455, 5.209, -7.389], [-8.12, 0.615, -6.553], [-1.616, 0.614, -6.53], [-4.825, 0.625, -6.517], [-8.097, 2.6, -6.551], [-4.859, 2.602, -6.535], [-1.636, 2.591, -6.53], [-4.854, -0.002, -4.648], [-4.858, 3.246, -4.675], [-1.619, -0.002, -4.655], [-1.621, 3.245, -4.676], [-8.101, 0.001, -4.666], [-8.097, 3.245, -4.686], [-6.478, 2.62, -3.74], [-6.478, 0.64, -3.74], [-3.239, 2.62, -3.74], [-3.239, 0.64, -3.74], [0.0, 2.62, -3.74], [0.0, 0.64, -3.74], [-3.239, 0.008, -1.87], [-3.239, 3.253, -1.87], [0.0, 0.008, -1.87], [0.0, 3.253, -1.87], [-6.478, 0.008, -1.87], [-6.478, 3.253, -1.87], [-4.858, 2.62, -0.935], [-4.858, 0.64, -0.935], [-1.619, 2.62, -0.935], [-1.619, 0.64, -0.935], [-8.097, 2.62, -0.935], [-8.097, 0.64, -0.935], [-1.619, 0.008, 0.935], [-1.619, 3.253, 0.935], [-8.097, 0.008, 0.935], [-8.097, 3.253, 0.935], [-4.858, 0.008, 0.935], [-4.858, 3.253, 0.935], [-3.239, 2.62, 1.87], [-3.239, 0.64, 1.87], [0.0, 2.62, 1.87], [0.0, 0.64, 1.87], [-6.478, 2.62, 1.87], [-6.478, 0.64, 1.87], [0.0, 0.008, 3.74], [0.0, 3.253, 3.74], [-6.478, 0.008, 3.74], [-6.478, 3.253, 3.74], [-3.239, 0.008, 3.74], [-3.239, 3.253, 3.74], [-1.61, 2.606, 4.645], [-1.617, 0.628, 4.687], [-8.104, 2.615, 4.656], [-8.098, 0.636, 4.682], [-4.86, 2.614, 4.659], [-4.859, 0.635, 4.677], [-4.863, 5.219, 6.541], [-8.112, 5.233, 6.551], [-1.584, 5.212, 6.558], [-1.555, 3.237, 6.505], [-8.132, 3.256, 6.518], [-4.856, 3.234, 6.544], [-3.177, 2.568, 7.347], [-6.525, 2.614, 7.405], [-3.23, 0.599, 7.464], [-6.483, 0.64, 7.476], [-9.702, 2.606, 7.518], [-9.704, 0.62, 7.55], [-3.074, 3.201, 9.206], [-6.568, 3.3, 9.27], [-3.257, 5.168, 9.339], [-6.472, 0.046, 9.367], [-9.666, 5.199, 9.426], [0.015, 3.221, 9.396], [-4.839, 2.617, 9.765], [-4.843, 0.703, 10.233], [-1.594, 2.494, 10.285], [-1.633, 0.472, 10.308], [-8.059, 0.721, 10.361], [-8.094, 2.707, 10.4], [-4.507, 3.116, 11.594], [-1.862, 0.086, 12.184], [-8.14, 3.506, 12.197], [-7.725, 0.342, 12.221], [-1.175, 2.407, 12.212], [-4.778, 1.202, 12.268], [-4.607, 3.913, 13.105], [-1.097, 2.046, 13.865], [-8.243, 3.628, 13.936], [-3.236, 0.493, 14.168], [-6.133, 5.248, 14.202], [-8.515, 1.175, 14.501], [-0.806, 4.582, 14.55], [-5.991, 2.542, 14.525], [-3.212, 3.098, 14.709], [-9.506, 2.698, 16.457], [-7.126, 4.045, 16.486], [-2.22, 1.374, 16.537], [-4.594, -0.01, 16.512], [-7.009, 1.43, 16.702], [-9.412, 0.062, 16.62], [-2.102, 4.048, 16.784], [-4.664, 2.555, 16.663], [-3.082, 0.065, 18.656], [-7.931, 2.707, 18.642], [-5.449, 3.897, 18.689], [-0.618, 1.287, 18.671], [-2.955, 2.633, 18.79], [-7.829, 0.054, 18.779], [-5.339, 1.269, 18.766], [-0.455, 3.888, 18.805], [-1.45, 2.588, 20.903], [-6.264, -0.067, 20.896], [-3.8, 1.338, 20.943], [-8.597, 4.014, 20.954], [-1.408, -0.007, 20.916], [-6.288, 2.579, 20.861], [-3.9, 3.949, 20.878], [-8.83, 1.402, 20.864], [-9.581, 0.104, 23.064], [-4.654, 2.662, 23.076], [-2.327, 3.932, 23.116], [-7.237, 1.211, 22.946], [-9.585, 2.754, 23.063], [-4.701, 0.001, 23.041], [-2.224, 1.32, 23.093], [-7.004, 3.826, 23.102]]}}], "notes_on_the_results": {"notes": ["at electron barriers under 0.37 eV the Fermi level is inside r²SCAN's own conduction band, whose electrons may hold the barrier up", "the search could add or remove atoms at the chemical potentials given, as if from a reservoir, and the interface energy includes what that gained; had the two crystals been their only source, with pure elements left over, the same cells would give 1.87 J/m², or less if those elements reacted in turn"]}, "run_times": ["structure search with the learned potential PET-MAD (165 atoms): 816 s on 16 vCPUs (AMD EPYC).", "r²SCAN relaxation in our DFT code (165 atoms): 362 s on 16 vCPUs (AMD EPYC).", "r²SCAN single point in our DFT code (165 atoms): 1,213 s on 16 vCPUs (AMD EPYC)."]}